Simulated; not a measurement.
{"formula": "Sc4C3", "space_group": "I-43d", "property": "dielectric response", "method": {"name": "r²SCAN perturbation theory, at 0 K", "program": "dft", "known_error": "In our tests against measurements, in r²SCAN, electronic permittivities over 5, in transition metals' compounds, were typically 16% too high (12 crystals), and static ones over 40 were from 6 to 130% too high, the largest worst (8, mostly measured at room temperature)."}, "notes": ["In our tests on crystals that have gaps under 1.5 eV and no Pb or Bi, the electronic permittivity was up to 40% off.", "The indices and the reflectance, at normal incidence, hold well below the gap and above the vibrations, and the polarisability is by Clausius and Mossotti's relation.", "Tensors have x along a and y in the plane of a and b, and a Born tensor is that of the atom at its site's listed position, with a row for each direction of the field.", "The listed frequencies are harmonic, at Γ and transverse, with each degenerate set given once. Stability away from Γ wasn't calculated.", "The static permittivity is for a cell that keeps its shape, so it leaves out any part from a piezoelectric strain.", "The remaining notes are on the crystal's structure and ground state.", "In an intermetallic compound, boride, carbide or silicide of a transition metal, the gap in r²SCAN can be too wide as well as too narrow."], "structure": {"cell": {"a": 7.203}, "sites": [["Sc", "16c", 0.0491, 0.0491, 0.0491], ["C", "12a", 0.375, 0, 0.25]], "relaxed_in": "r²SCAN", "starting_structure": "a calculated one from the Materials Project"}, "values": {"static_permittivity": 52.0, "electronic_permittivity": 16.2, "ionic_permittivity": 35.8, "refractive_index": 4.03, "principal_refractive_indices": [4.026, 4.026, 4.026], "birefringence": 0.0, "reflectance_below_the_gap": 0.363, "electronic_polarisability_Å3_per_formula_unit": 18.6, "static_permittivity_tensor": [[52.0, 0, 0], [0, 52.0, 0], [0, 0, 52.0]], "electronic_permittivity_tensor": [[16.2, 0, 0], [0, 16.2, 0], [0, 0, 16.2]], "born_charges_e": [{"site": "Sc", "mean": 3.38, "tensor": [[3.38, -0.27, -0.01], [-0.01, 3.38, -0.27], [-0.27, -0.01, 3.38]]}, {"site": "C", "mean": -4.51, "tensor": [[-4.04, 0, 0], [0, -4.75, -0.22], [0, 0.22, -4.75]]}], "infrared_active_frequencies_cm-1": [154, 188, 324, 484, 594], "permittivity_that_each_adds": [11.5, 7.88, 10.4, 4.64, 1.42], "other_optical_frequencies_cm-1": [174, 180, 210, 272, 273, 332, 376, 408, 412, 514, 604], "highest_polar_longitudinal_frequency_cm-1": 660}, "ground_state": {"method": "r²SCAN", "program": "dft", "energy_above_hull_meV_per_atom": 0, "magnetic_order": "none"}, "notes_on_the_results": {"notes": ["Of the 35.8 that the ions add to the mean permittivity, 11.5 comes from the vibration at 154 cm⁻¹ (kinetic energy 70% Sc and 30% C), 10.4 from that at 324 cm⁻¹ (51% Sc and 49% C) and 7.88 from that at 188 cm⁻¹ (82% Sc and 18% C). The polar vibrations' mean frequency, weighted by what each adds and taken over inverse squares, is 208 cm⁻¹.", "The lowest optical vibration's kinetic energy is 70% Sc and 30% C, and the highest one's 98% C."]}, "run_times": {"this_property": ["r²SCAN DFPT Γ-point phonons, permittivity and Born charges with their ground state (14 atoms, 6×6×6 k-mesh, 8×8×8 k-mesh for the field's response in a reduced basis): 5.0 min on 16 vCPUs (Intel Xeon)."]}}